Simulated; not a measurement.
{"formula": "MgAg6In", "space_group": "Amm2", "property": "Bader charges", "method": {"name": "r²SCAN, with Bader's analysis of the density", "program": "our DFT code", "known_error": "In our tests on over 100 crystals, our DFT code's and VASP's mean charges of an element differed by 0.01 e in the median, and by about 0.3 e at most, in perchlorates, where our DFT code's match a calculation with all the electrons."}, "notes": ["A Bader charge is not an oxidation state: in a salt it's usually smaller, and in an alloy it also counts how the atoms share the space.", "Our own script averages the atoms' charges, and gives any maximum of the density on a bond between two like atoms of a non-metal or metalloid to those atoms.", "Electrons between the atoms, as in an electride, count as an atom's unless the density has a maximum there."], "values": {"mean_charges_e": {"Mg": 1.56, "Ag": -0.34, "In": 0.46}, "mean_basin_volumes_Å3": {"Mg": 6.4, "Ag": 19.8, "In": 17.9}}, "structure": {"cell": {"a": 4.788, "b": 5.801, "c": 10.302}, "sites": [["Mg", "2a", 0, 0, 0], ["Ag", "2a", 0, 0, 0.4976], ["Ag", "2b", 0.5, 0, 0.162], ["Ag", "4d", 0, 0.2474, 0.251], ["Ag", "4e", 0.5, 0.2499, 0.9122], ["In", "2b", 0.5, 0, 0.6622]], "relaxed_in": "r²SCAN", "starting_structure": "a calculated one from the Alexandria database"}, "ground_state": {"method": "r²SCAN", "program": "our DFT code", "energy_above_hull_meV_per_atom": 7, "magnetic_order": "none"}, "run_times": {"this_property": ["Our DFT code, r²SCAN single point with Bader charges (8 atoms, 640 k-points): 76 s on 4 vCPUs (Intel Xeon)."]}}